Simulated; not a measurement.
{"formula": "Cs4CeF7", "space_group": "C2/m", "property": "magnetic ground state among collinear orders", "method": {"name": "r²SCAN+U (U = 1 eV on Ce)", "program": "dft", "known_error": "On oxides and halides of Ce and uranium we have tested it on only two measured magnets, which are too few to give its error."}, "notes": ["The moments are spins alone, and a site's is that within a sphere whose radius is about 0.4 of its atom's shortest bond.", "The electrons with a U may settle in several states, and this is the lowest that a search found in this cell. The moment on Ce is the spin alone, without the orbital moment, which opposes the spin and is usually larger.", "In our tests on UO₂, CeO₂ and CeF₃, the gap in r²SCAN+U was about 1 to 3 eV too narrow (against the measured gaps in Chen and Kaltsoyannis, J. Phys. Chem. C 126, 11426, 2022; Lukens et al., Chemical Science, 2023; and Itoh et al., Journal of Luminescence, 2009)."], "caution": "Some of these results are doubtful; see the notes after them.", "structure": {"cell": {"a": 14.724, "b": 4.708, "c": 11.22, "beta": 123.55}, "sites": [["Cs", "4i", 0.2767, 0, 0.66], ["Cs", "4i", 0.4242, 0, 0.2701], ["Ce", "2a", 0, 0, 0], ["F", "2b", 0, 0.5, 0], ["F", "4i", 0.0245, 0, 0.2198], ["F", "4i", 0.1839, 0, 0.1171], ["F", "4i", 0.3599, 0, 0.4742]], "relaxed_in": "r²SCAN+U (U = 1 eV on Ce)", "starting_structure": "a calculated one from the Alexandria database"}, "values": {"magnetic_order": "ferromagnetic", "kind_of_order_is_decided_in_this_method": false, "net_moment_μB_per_formula_unit": 1.0, "magnetisation_T": 0.036, "site_moments_μB": {"Ce": 0.93}, "list_of_orders": [{"order": "spins opposed in all of the Ce–Ce pairs at 4.71 Å, half at 7.73 Å and half at 9.71 Å", "energy_meV_per_magnetic_atom": -0.2}, {"order": "spins opposed in none of the Ce–Ce pairs at 4.71 Å, all at 7.73 Å and none at 9.71 Å", "energy_meV_per_magnetic_atom": -0.2}, {"order": "spins opposed in none of the Ce–Ce pairs at 4.71 Å, none at 7.73 Å and all at 9.71 Å", "energy_meV_per_magnetic_atom": -0.1}, {"order": "spins opposed in none of the Ce–Ce pairs at 4.71 Å, all at 7.73 Å and all at 9.71 Å", "energy_meV_per_magnetic_atom": 0.0}, {"order": "parallel spins", "energy_meV_per_magnetic_atom": 0}]}, "ground_state": {"method": "r²SCAN+U", "program": "dft", "energy_above_hull_meV_per_atom": 63}, "notes_on_the_results": {"notes": ["By their coarse meshes of k-points, the list's energies can be several meV off.", "The lowest orders that were compared lie within 1 meV per magnetic atom of each other, so in this method the crystal would order only below about 10 K, if at all, unless other pairs of spins couple more strongly.", "Started from a learned potential's guess instead, DFT relaxes the crystal into another form, with space group C2/m and 25.11 Å³ per atom, which is 3 meV per atom lower. That form is ferromagnetic, with moments of up to 0.93 μB within atomic spheres.", "The magnetic order is undecided, since the lowest states are too close to rank with confidence. One of them has opposed spins and no net moment, and the values are for another. The pairs that F bridges at over 140° are Ce–F–Ce at 4.71 Å (180°).", "No state is clearly lower than this one, of those found from six collinear starts. The list's distances and energies, per Ce, are from rougher runs with fewer k-points, on the structure relaxed from parallel spins. With the full k-points, and relaxed only where that promised a gain, the best other state lies 0.1 meV per Ce lower. That is so slight that parallel spins are shown by convention. The list leaves out the state without moments, which lies at +968."]}}